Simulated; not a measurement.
{"formula": "Na2Sc2TcO6", "space_group": "C2/m", "property": "effective masses", "method": {"name": "r²SCAN without spin–orbit coupling or phonons, as the bare bands' conductivity masses, averaged over each edge's carriers at 300 K", "program": "The DFT code and BoltzTraP2 26.3.1"}, "notes": ["A carrier's mass is the harmonic mean over directions.", "The distance to the next band is the least at one k-point, among the states within 0.1 eV of the edge.", "The moments are held in their order, which a real crystal may have lost at 300 K. Another order, even of nearly the same energy, can halve or double a heavy mass.", "Values are capped at 50 mₑ. A heavier mass is only rough, and the interpolation's noise can make it far too light.", "The remaining notes are on the crystal's structure and ground state.", "r²SCAN can choose the wrong magnetic order, or give one to a crystal that really has none."], "caution": "Some of these results are doubtful; see the notes after them.", "values": {"electron_mass_mₑ": 4.6, "electron_masses_by_direction_mₑ": {"along a": 2.7, "along b": 3.6, "normal to the ab plane": "over 50"}, "electron_density_of_states_mass_mₑ": 8.3, "effective_density_of_conduction_states_at_300_K_per_cm3": 6e+20, "distance_to_the_next_conduction_band_of_its_spin_eV": 0.04, "hole_mass_mₑ": 9.8, "hole_masses_by_direction_mₑ": {"along b": 5.2, "along a": 8.8, "normal to the ab plane": "over 50"}, "hole_density_of_states_mass_mₑ": 14, "effective_density_of_valence_states_at_300_K_per_cm3": 1.4e+21, "distance_to_the_next_valence_band_of_its_spin_eV": 0.01}, "structure": {"cell": {"a": 5.413, "b": 9.305, "c": 5.752, "beta": 107.73}, "sites": [["Na", "4g", 0, 0.1654, 0], ["Sc", "4h", 0, 0.3353, 0.5], ["Tc", "2c", 0, 0, 0.5], ["O", "4i", 0.2542, 0, 0.3046], ["O", "8j", 0.2212, 0.165, 0.6945]], "relaxed_in": "r²SCAN", "starting_structure": "a calculated one from the Alexandria database"}, "ground_state": {"method": "r²SCAN", "program": "dft", "energy_above_hull_meV_per_atom": 37, "magnetic_order": "antiferromagnetic"}, "notes_on_the_results": {"notes": ["Electrons: 2.69 mₑ along a, 3.58 along b and 1500 normal to the ab plane, with a harmonic mean of 4.60. Their density-of-states mass, with all bands and valleys, is 8.27 mₑ. At the edge's own wavevector, the next band of its spin lies 0.24 eV higher. Among the states within 0.1 eV of the edge, that vertical distance falls to about 0.04 eV.", "Holes: 5.21 mₑ along b, 8.85 along a and 1000 normal to the ab plane, with a harmonic mean of 9.81. Their density-of-states mass, with all bands and valleys, is 14.4 mₑ. At the edge's own wavevector, the next band of its spin lies 0.14 eV lower. Among the states within 0.1 eV of the edge, that vertical distance falls to about 0.01 eV.", "The magnetic cell is twice as large as the crystal's primitive cell. That folds the bands, so the next band can be the same one, brought from another wavevector.", "The remaining notes are on the crystal's structure and ground state.", "Without a U, the gap in r²SCAN of a compound with moments on an open d shell can be several times too narrow."], "on_the_method": {"known_error": "We have no test on magnets or on bands as narrow as its electrons' and holes', whose masses depend strongly on the functional, and whose real carriers often hop as small polarons."}}, "run_times": {"this_property": ["r²SCAN single point with band energies, 5 runs (22 atoms, 147 k-points, spin-polarised): from 24 s (bands at 65 k-points) to 50 s (bands at 278 k-points) on 16 vCPUs, summing to 2.5 min.", "BoltzTraP2, band interpolation and Boltzmann transport (22 atoms, 12 bands, 412 irreducible k-points): 6 s on 4 vCPUs (AMD EPYC).", "Together these used 41 vCPU-minutes."]}}